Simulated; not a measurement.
{"formula": "BiGaSe3", "space_group": "P2_1/m", "property": "refractive index and optical absorption", "method": {"name": "r²SCAN+rVV10 by independent particles, moved to HSE06's gap, without excitons, local fields, phonons or spin–orbit coupling", "program": "dft", "known_error": "In our tests on 54 crystals with direct gaps over 1.2 eV, it missed the refractive index measured below the gap by 3% on average, while Abbe numbers were about a quarter too high, and absorption near the edge was often only half the measured."}, "notes": ["If p, d or f levels of Bi form a band edge, spin–orbit coupling mixes them, which can brighten a weak or forbidden transition, though not one that parity forbids, and can shrink the spread between polarisations.", "The onsets share the error of HSE06's gap. In our tests on 56 compounds of Tl, Pb or Bi, HSE06 without spin–orbit coupling missed the measured gap by 0.5 eV on average, and was usually too wide.", "Coordinates of k are in the reciprocal axes of the conventional cell.", "The remaining notes are on the crystal's structure and ground state.", "The ground state's two gaps alone don't show whether spin–orbit coupling has inverted the bands.", "Without spin–orbit coupling, the gap in r²SCAN+rVV10 of a compound of Pb, Bi or Po can be far wider than the real one, as it is in PbTe and Bi₂Te₃.", "With spin–orbit coupling a gap in r²SCAN+rVV10 is usually too narrow, unless the bands are inverted, so it needn't be nearer the real one than the gap without."], "caution": "Some of these results are doubtful; see the notes after them.", "structure": {"cell": {"a": 7.664, "b": 3.89, "c": 10.045, "beta": 89.85}, "sites": [["Bi", "2e", 0.2114, 0.25, 0.0657], ["Ga", "2e", 0.4475, 0.25, 0.6215], ["Se", "2e", 0.01, 0.25, 0.8204], ["Se", "2e", 0.5048, 0.25, 0.8479], ["Se", "2e", 0.7086, 0.25, 0.4728]], "relaxed_in": "r²SCAN+rVV10", "starting_structure": "a calculated one from the Alexandria database"}, "values": {"refractive_index_at_long_wavelengths": 2.98, "electronic_permittivity": 8.91, "refractive_index_at_589_nm": 3.53, "refractive_index_at_589_nm_by_polarisation": {"nearly perpendicular to the ab plane": 3.22, "along b": 3.36, "at 4° from a": 3.97}, "birefringence_at_long_wavelengths": 0.441, "birefringence_at_589_nm": 0.744, "abbe_number": null, "onset_of_direct_absorption_at_1_per_μm_eV": 1.77, "onset_above_band_gap_eV": 0.77, "onset_of_direct_absorption_at_10_per_μm_eV": 2.37, "direct_absorption_at_589_nm_per_μm": 5.7, "efficiency_of_an_ideal_solar_cell_0.5_μm_thick_by_direct_absorption_percent": 13.7}, "ground_state": {"method": "r²SCAN+rVV10", "program": "dft", "energy_above_hull_meV_per_atom": 102, "magnetic_order": "none"}, "notes_on_the_results": {"notes": ["Every transition is moved up by 0.37 eV, which makes the least direct gap 1.24 eV, as in HSE06. The band gap in HSE06 is 1.00 eV, and without phonons nothing is absorbed between the two.", "The transition across r²SCAN+rVV10's least direct gap, at a point near k = (0, 0, 0.23), is weak: its Kane energy 2|p|²/m is 0.03 eV, as a mean over polarisations. The first transition at that point whose mean Kane energy is 1 eV or more lies 0.54 eV higher.", "Direct absorption that is under 1 per μm, but can still matter in a thick piece, begins at the least direct gap of 1.24 eV.", "Some polarisation reaches 1 per μm at 1.76 eV, and at 2.10 eV all of them do, a spread of 0.34 eV. The first polarisation lies along a and the last along c, 89° apart.", "Up to 8 eV, the mean ε₂, smoothed by 0.1 eV, has peaks of 9.4 at 2.8 eV and 14 at 4.8 eV.", "Light of 589 nm lies above the direct gap, so the index there is the real part of a complex one, which we haven't tested and which can change fast with the wavelength. The mean index rises by 0.3951 from 656 to 486 nm, for an Abbe number of 6.4, which doesn't count, since the crystal absorbs at or near those wavelengths.", "Sunlight (AM1.5G) offers 48.2 mA/cm² above the band gap of 1.00 eV, of which a film 500 nm thick on a mirror, with no reflection at its front, absorbs 21.6 by direct transitions. With only the radiative loss of a perfect absorber with that gap, a film's efficiency would be 13.7%.", "Spin–orbit coupling, which is left out, narrows the least direct gap by 0.31 eV, and may move the onsets by as much. The absorption at 589 nm could then be much stronger. A solar cell's efficiency could be far from this one.", "The remaining notes are on the crystal's structure and ground state.", "Another structure of this formula, one from Alexandria in space group Ama2, lies 67 meV per atom below the crystal."]}, "run_times": {"this_property": ["HSE06 single point with band energies (10 atoms, 72 k-points, bands at 6 k-points): 29 s on 16 vCPUs (AMD EPYC).", "r²SCAN+rVV10 single point with independent-particle optics (10 atoms, 120 k-points, 60-point k-mesh for the optics, 129 bands, k·p interpolation between the k-points): 85 s on 4 vCPUs (AMD EPYC).", "r²SCAN+rVV10 single point with independent-particle optics (10 atoms, 120 k-points, 1 k-point for the optics, 17 empty bands): 50 s on 4 vCPUs (AMD EPYC).", "Together these used 17 vCPU-minutes."]}}